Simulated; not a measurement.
{"formula": "CaLa3Au4", "space_group": "I4/mmm", "property": "Bader charges", "method": {"name": "r²SCAN, with Bader's analysis of the density", "program": "our DFT code", "known_error": "In our tests on over 100 crystals, our DFT code's and VASP's mean charges of an element differed by 0.01 e in the median, and by about 0.3 e at most, in perchlorates, where our DFT code's match a calculation with all the electrons."}, "notes": ["A Bader charge is not an oxidation state: in a salt it's usually smaller, and in an alloy it also counts how the atoms share the space.", "Our own script averages the atoms' charges, and gives any maximum of the density on a bond between two like atoms of a non-metal or metalloid to those atoms.", "Electrons between the atoms, as in an electride, count as an atom's unless the density has a maximum there.", "The values leave out spin–orbit coupling."], "structure": {"cell": {"a": 5.274, "c": 15.01}, "sites": [["Ca", "2a", 0, 0, 0], ["La", "2b", 0, 0, 0.5], ["La", "4e", 0, 0, 0.2439], ["Au", "8g", 0, 0.5, 0.124]], "relaxed_in": "r²SCAN", "starting_structure": "a calculated one from the Alexandria database"}, "values": {"mean_charges_e": {"Ca": 1.38, "La": 1.51, "Au": -1.48}, "mean_basin_volumes_Å3": {"Ca": 14.3, "La": 22.5, "Au": 31.7}}, "ground_state": {"method": "r²SCAN", "program": "our DFT code", "energy_above_hull_meV_per_atom": 45, "magnetic_order": "none"}, "run_times": {"this_property": ["Our DFT code, r²SCAN single point with Bader charges (8 atoms, 512 k-points): 24 s on 4 vCPUs (AMD EPYC)."]}}